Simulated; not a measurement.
{"formula": "EuFe2P2", "space_group": "I4/mmm", "property": "magnetic ordering temperature, exchange couplings and magnons", "method": {"name": "r²SCAN+U (U = 5.4 eV on Eu) linear response, with a classical Monte Carlo", "program": "The DFT code and UppASD 6.0.2", "known_error": "For each of ten metals of 3d elements in our tests, it gave too high an ordering temperature, by a factor of up to two, and for SrFeO₃ by four."}, "notes": ["The spins are turned slightly, with all the electrons free to relax, and the energy is mapped on E = −Σ J e·e over pairs of unit vectors, so a positive J favours parallel spins.", "The response is on a k-mesh of 576 points, with 112 empty bands and a smearing of 0.1 eV.", "The model leaves out anisotropy, which can hold a collinear order against a small gain.", "The Curie–Weiss temperature is much rougher than an ordering temperature, and can have the wrong sign where couplings compete.", "A coupling's neighbours are the number of such pairs that an atom of its first site has, on average.", "The remaining notes are on the crystal's structure and ground state.", "r²SCAN can make the volume of a compound of divalent Eu 5% too small.", "r²SCAN puts europium's filled 4f states too high, which often closes a gap.", "In square sheets of Fe in tetrahedra, r²SCAN gives moments that are too large, and often a gap. Real crystals with such sheets are mostly metals, with smaller moments or, as in FeSe and LiFeAs, no magnetic order.", "r²SCAN can give a metal moments that are too large, or that the real one lacks, and can choose the wrong order."], "caution": "Some of these results are doubtful; see the notes after them.", "values": {"neel_temperature_K": null, "mean_field_temperature_K": null, "curie_weiss_temperature_K": -232, "model_keeps_the_order": false, "magnon_bandwidth_meV": null, "mean_spins_with_what_they_induce_μB": {"Eu": 7.05, "Fe": 2.27}, "chief_couplings": [{"pair": "Fe–Fe", "distance_Å": 2.69, "neighbours": 2, "spins": "opposed", "J_meV": -92.1}, {"pair": "Fe–Fe", "distance_Å": 2.69, "neighbours": 2, "spins": "parallel", "J_meV": 10.1}, {"pair": "Fe–Fe", "distance_Å": 3.81, "neighbours": 4, "spins": "opposed", "J_meV": -46.6}, {"pair": "Fe–Fe", "distance_Å": 5.39, "neighbours": 2, "spins": "parallel", "J_meV": -15.4}, {"pair": "Fe–Fe", "distance_Å": 5.39, "neighbours": 2, "spins": "parallel", "J_meV": 5.8}, {"pair": "Fe–Fe", "distance_Å": 6.31, "neighbours": 4, "spins": "opposed", "J_meV": -4.6}, {"pair": "Fe–Fe", "distance_Å": 6.31, "neighbours": 2, "spins": "parallel", "J_meV": 4.0}, {"pair": "Fe–Fe", "distance_Å": 6.31, "neighbours": 2, "spins": "parallel", "J_meV": 2.2}, {"pair": "Eu–Fe", "distance_Å": 3.43, "neighbours": 8, "spins": "half opposed", "J_meV": -3.4}, {"pair": "Eu–Fe", "distance_Å": 5.13, "neighbours": 8, "spins": "half opposed", "J_meV": 1.5}, {"pair": "Eu–Fe", "distance_Å": 5.13, "neighbours": 8, "spins": "half opposed", "J_meV": 0.9}, {"pair": "Eu–Eu", "distance_Å": 3.81, "neighbours": 4, "spins": "opposed", "J_meV": 2.2}]}, "measured": ["The measured magnetic order of its Eu atoms is ferromagnetic, by neutron diffraction, at low temperature (quoted by Paramanik et al., arXiv:1405.0996, 2014).", "The measured Curie temperature of its Eu atoms is 29 K, from an Arrott plot of magnetisation, on a polycrystal (Feng et al., arXiv:1005.0516, 2010).", "A real order can be non-collinear, or repeat over a longer distance than any of the few arrangements that are calculated.", "Measured: Curie-Weiss temperature 39 K."], "structure": {"cell": {"a": 3.811, "c": 11.41}, "sites": [["Eu", "2a", 0, 0, 0], ["Fe", "4d", 0, 0.5, 0.25], ["P", "4e", 0, 0, 0.3576]], "relaxed_in": "r²SCAN", "starting_structure": "a calculated one from the Materials Project"}, "ground_state": {"method": "r²SCAN", "program": "dft", "energy_above_hull_meV_per_atom": 0, "magnetic_order": "antiferromagnetic"}, "notes_on_the_results": {"notes": ["In this calculation it is a metal.", "All of one atom's couplings add up to: Eu −6.56, Fe +397 meV. In such a sum each counts as positive where it favours this order. The model fades them out between 7 and 14 Å, and each sum is of the faded ones, though the chief couplings are given whole. Pairs that the crystal's symmetry relates have different couplings in this order, which no Heisenberg model on a rigid lattice would give. One cause may be that the order strains the cell, so that the pairs' lengths differ from those listed by up to 0.07 Å. The couplings are therefore averaged, and then add up to: Eu −5.49, Fe +140 meV. In the model, parallel spins lie 170 meV per spin above this order, with the structure held.", "Cooled in UppASD, the model ends in a spiral or canted state, 17 meV per spin below this order. That gain is 27.0% of the cooled state's energy. In that state the Fe–Fe pairs at 2.69 Å that are opposed in this order have a mean cosine of +1.00, and the Fe–Fe pairs at 2.69 Å that are parallel in this order have a mean cosine of −1.00. That is for the averaged couplings. With those that were calculated, a small turn lowers this order's energy.", "In a classical Monte Carlo (UppASD) the cooled state orders at 375 K, against 703 K in mean field. Since that state isn't the collinear order that was calculated, neither of its temperatures is given as a value. Couplings from small turns may not hold so far from the calculated order, so they suggest only that turning some spins would lower it.", "The remaining notes are on the crystal's structure and ground state.", "In its magnetic order, a distortion strains the crystal by up to 1.2%, which is averaged out in the structure that is given."]}, "run_times": {"this_property": ["r²SCAN+U single point (10 atoms, 5×5×5 k-mesh, spin-polarised, light settings): 15 s on 4 vCPUs (AMD EPYC).", "r²SCAN+U single point with exchange couplings (10 atoms, 576 k-points, spin-polarised): 64 min on 16 vCPUs (AMD EPYC).", "UppASD, classical Heisenberg Monte Carlo temperature scan with the model's ground state (6 spins and 1,222 couplings per cell, supercells of some thousands of spins): 44 s on 16 vCPUs (AMD EPYC).", "Together these used 17 vCPU-hours."]}}